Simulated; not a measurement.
{"formula": "Ca2Zn5Al3", "space_group": "Ibam", "property": "plasma frequency and Fermi velocity", "method": {"name": "r²SCAN", "program": "The DFT code and BoltzTraP2 26.3.1", "known_error": "In our tests on 28 metals, its plasma frequencies missed the measured ones by 13% in the median and were mostly too high, most of all in the magnets Fe and FeSn, at 1.7 and 2.6 times the measured."}, "notes": ["BoltzTraP2 interpolated the bands from 5067 irreducible k-points. The sums over the Fermi surface are at 300 K, without spin–orbit coupling. The plasma frequency is Drude's, unscreened. All electrons are taken to have one mean free path λ, which isn't calculated. Correlations that make electrons heavier are left out."], "values": {"plasma_frequency_eV": 5.62, "rms_fermi_velocity_1e5_m_per_s": 7.99, "resistivity_times_mean_free_path_1e-16_ohm_m2": 13.0, "lowest_plasma_frequency_eV": 5.35, "highest_plasma_frequency_eV": 6.06, "resistivity_times_mean_free_path_along_best_axis_1e-16_ohm_m2": 11.8, "resistivity_times_mean_free_path_along_worst_axis_1e-16_ohm_m2": 13.9}, "structure": {"cell": {"a": 10.879, "b": 11.868, "c": 5.933}, "sites": [["Ca", "8j", 0.2454, 0.1245, 0], ["Zn", "4a", 0, 0, 0.25], ["Zn", "8g", 0, 0.2608, 0.25], ["Zn", "8j", 0.1411, 0.3766, 0], ["Al", "4b", 0.5, 0, 0.25], ["Al", "8j", 0.129, 0.8706, 0]], "relaxed_in": "r²SCAN", "starting_structure": "a calculated one from the Alexandria database"}, "ground_state": {"method": "r²SCAN", "program": "dft", "energy_above_hull_meV_per_atom": 49, "magnetic_order": "none"}, "notes_on_the_results": {"notes": ["The plasma frequency is 6.06 eV along a, 5.43 along b and 5.35 along c, with a root mean square of 5.62. On their own k-mesh, these sums have 0.36 states per eV and atom at the Fermi level.", "The resistivity times λ is 11.8 × 10⁻¹⁶ Ω m² along a, 13.6 along c and 13.9 along b, with a harmonic mean of 13.0."]}, "run_times": {"this_property": ["r²SCAN single point with band energies, 14 runs (20 atoms, 144 k-points): from 26 s (bands at 51 k-points) to 4.0 min (bands at 1,689 k-points) on 16 vCPUs, summing to 22 min.", "BoltzTraP2, band interpolation and Boltzmann transport, 5 runs (20 atoms, 9 bands): from 4 s (51 irreducible k-points) to 20 s (1,840 irreducible k-points) on 4 vCPUs (AMD EPYC), summing to 43 s.", "BoltzTraP2, band interpolation and Boltzmann transport (20 atoms, 9 bands, 5,067 irreducible k-points): 2.7 min on 32 vCPUs (AMD EPYC).", "Together these used 7.4 vCPU-hours."]}}